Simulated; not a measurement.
{"material": "amorphous Hf₄₉Al₂₄Si₁₅Sc₁₂ oxynitride with 28% N", "family": "amorphous high-κ oxides", "design": {"base": "Hf", "second": "Si", "second_percent": 15, "third": "Al", "third_percent": 24, "fourth": "Sc", "fourth_percent": 12, "nitrogen": 28}, "nominal_atomic_percent": {"Al": 9.24, "Hf": 18.87, "N": 17.22, "O": 44.27, "Sc": 4.62, "Si": 5.78}, "method": "One cell of this glass, which learned potentials quenched from the melt and DFT then relaxed. One cell's values scatter about the glass's. Springs kept the hot anions from pairing. So fast a quench leaves more disorder than a real glass has, and the composition may really crystallise or unmix. VASP then calculated the cells in r²SCAN+rVV10 at one k-point, without spin. A cell counts as relaxed if no force is over 0.15 eV/Å. A learned potential proposes how the ions follow a strain or a field, and directions in which it slides are pinned. That can leave one cell's modulus a fifth too high. The moduli are Voigt's averages, an upper bound. Neighbours are counted within 1.32 times the cation's usual distance to its three nearest anions, and their means are over the cations. The mean bond length averages each kind of bond's median. The formation energy is from the elements' crystals and molecules, whose runs had their own cutoff and k-meshes, with no correction. The electrons' responses are plain r²SCAN's. The spectrum is of independent electrons on a finer mesh, with the empty bands raised by HSE06's shift. Tauc's line is fitted where α is 30,000 to 200,000 per cm, and no gap is given where it ends well below the cells' lowest transitions. The index is at 633 nm, from ε∞ in a finite field, with that spectrum's dispersion.", "check_against_measurements": {"summary": "Against measurements on dense films and bulk glasses of oxides and oxynitrides, this method's mean error, and its root-mean-square error in a change, were: density 1% low and 5% (45 cases); Young's modulus 18% low and 21% (29 cases); index 1% high and 3% (34 cases); dielectric constant κ 3% low and 37% (76 cases); Tauc gap 13% low and 23% (31 cases, and 1 with no value). Over amorphous materials of all sorts, they were 1% high and 2% for 50 bond lengths, and 1% high and 13% for 53 coordination numbers. No formation energy or thermal conductivity was compared.", "properties": {"density": {"bar": "met", "least_change_taken_as_resolved": "12%"}, "Young's modulus": {"bar": "missed, with an error in a change of 21% (23% among films), against a bar of 11% and 64% for predicting no change", "least_change_taken_as_resolved": "26%"}, "refractive index": {"bar": "missed, with an error in a change of 4.1% among films, against a bar of 3.5% and 19% for predicting no change", "least_change_taken_as_resolved": "7%"}, "dielectric constant κ": {"bar": "missed, with an error in a change of 37% (45% among films), against a bar of 15% and 90% for predicting no change", "least_change_taken_as_resolved": "57%"}, "Tauc gap": {"bar": "missed, with an error in a change of 23%, against a bar of 9% and 39% for predicting no change", "least_change_taken_as_resolved": "26%"}, "mean bond length": {"bar": "missed, with an error in a change of 2.7% among films, against a bar of 2% and 22% for predicting no change", "least_change_taken_as_resolved": "4%"}, "mean coordination number": {"bar": "missed, with an error in a change of 13% (15% among films), against a bar of 10% and 69% for predicting no change", "least_change_taken_as_resolved": "17%"}}}, "atoms_in_the_cell": {"Al": 10, "Hf": 18, "N": 17, "O": 45, "Sc": 5, "Si": 6}, "density_g_per_cm3": 6.595, "youngs_modulus_gpa": 172.342, "mean_coordination": 5.231, "mean_bond_length_angstrom": 2.006, "formation_energy_ev_per_atom": -2.947, "bulk_modulus_gpa": 145.035, "shear_modulus_gpa": 66.186, "failures": [], "structure_from_the_learned_potential": {"cubic_cell_side_angstrom": 10.683, "positions_angstrom": {"Al": [[1.256, 1.865, 4.498], [6.965, 0.364, 5.749], [9.234, 10.408, 3.472], [3.192, 4.105, 5.537], [0.194, 4.845, 5.043], [3.263, 7.656, 3.083], [0.293, 1.298, 1.843], [8.06, 0.917, 8.255], [5.705, 2.934, 4.253], [4.261, 0.449, 4.64]], "Hf": [[5.415, 5.919, 7.136], [6.495, 8.408, 4.073], [3.227, 3.605, 9.368], [6.017, 7.054, 1.097], [10.033, 4.034, 0.634], [5.439, 0.626, 9.908], [6.767, 3.884, 9.437], [0.387, 8.962, 8.307], [9.559, 2.923, 6.632], [3.761, 8.56, 9.334], [1.023, 6.898, 0.478], [9.372, 6.958, 3.137], [5.461, 3.834, 1.627], [2.511, 3.98, 2.486], [7.47, 8.458, 8.603], [9.198, 5.818, 8.08], [7.671, 1.617, 1.09], [2.254, 1.008, 7.246]], "N": [[7.061, 2.977, 2.938], [2.081, 8.002, 1.788], [0.275, 2.244, 0.212], [7.804, 10.053, 4.501], [4.235, 3.265, 3.185], [5.116, 4.424, 5.378], [4.949, 8.386, 2.512], [5.866, 2.432, 0.229], [5.308, 7.048, 5.219], [1.687, 8.544, 9.98], [5.581, 1.534, 5.374], [0.084, 4.911, 6.921], [2.5, 0.577, 5.154], [3.739, 10.015, 0.385], [4.965, 4.262, 8.419], [7.113, 6.465, 8.091], [9.378, 3.756, 4.742]], "O": [[8.146, 7.283, 4.759], [8.237, 4.036, 7.917], [10.003, 7.574, 1.23], [10.089, 8.864, 3.801], [0.006, 0.702, 3.749], [7.66, 10.038, 7.252], [4.243, 7.348, 7.786], [6.16, 10.607, 1.209], [3.515, 4.002, 0.646], [1.529, 2.61, 8.615], [8.148, 1.566, 6.438], [1.54, 2.275, 2.7], [2.957, 9.714, 7.59], [0.927, 0.256, 8.786], [8.94, 5.007, 2.328], [0.568, 1.927, 6.196], [2.076, 5.222, 9.04], [9.279, 7.781, 7.474], [7.623, 7.999, 2.317], [9.0, 0.117, 1.777], [5.893, 5.682, 2.83], [9.477, 2.583, 2.217], [0.223, 6.275, 4.124], [5.596, 9.504, 8.914], [2.761, 5.507, 6.484], [8.321, 3.182, 10.628], [6.372, 5.173, 0.306], [4.21, 0.269, 2.935], [1.068, 10.478, 1.348], [5.248, 9.713, 5.316], [3.202, 2.776, 6.653], [1.684, 3.847, 4.58], [7.225, 8.029, 10.522], [1.163, 7.229, 7.705], [3.939, 1.551, 8.726], [9.624, 1.771, 8.513], [2.668, 8.347, 4.591], [3.44, 5.882, 3.495], [6.523, 1.865, 8.426], [9.395, 9.086, 9.483], [9.969, 5.566, 9.903], [4.463, 7.214, 10.601], [1.032, 5.046, 1.368], [0.214, 9.611, 6.339], [7.683, 0.385, 9.995]], "Sc": [[3.874, 8.498, 6.144], [9.092, 8.813, 5.744], [1.2, 9.671, 4.578], [8.698, 9.08, 0.68], [5.131, 2.568, 7.121]], "Si": [[4.754, 9.975, 1.806], [8.643, 3.617, 3.241], [1.537, 5.676, 7.547], [0.367, 1.703, 9.342], [4.98, 5.728, 4.21], [2.112, 9.422, 0.774]]}}, "structure_relaxed_by_dft": {"cubic_cell_side_angstrom": 10.677, "positions_angstrom": {"Al": [[1.25, 1.868, 4.504], [6.964, 0.368, 5.742], [9.229, 10.404, 3.464], [3.199, 4.099, 5.532], [0.201, 4.841, 5.041], [3.257, 7.641, 3.074], [0.292, 1.299, 1.851], [8.051, 0.929, 8.246], [5.696, 2.931, 4.253], [4.255, 0.443, 4.629]], "Hf": [[5.419, 5.912, 7.136], [6.483, 8.403, 4.07], [3.229, 3.589, 9.373], [6.016, 7.044, 1.085], [10.024, 4.042, 0.647], [5.435, 0.625, 9.913], [6.767, 3.869, 9.437], [0.386, 8.964, 8.299], [9.549, 2.926, 6.638], [3.757, 8.56, 9.309], [1.032, 6.884, 0.456], [9.354, 6.948, 3.141], [5.456, 3.83, 1.627], [2.501, 3.985, 2.497], [7.459, 8.469, 8.605], [9.205, 5.827, 8.072], [7.692, 1.613, 1.074], [2.239, 1.007, 7.239]], "N": [[7.053, 2.966, 2.933], [2.086, 7.989, 1.774], [0.271, 2.239, 0.224], [7.794, 10.053, 4.487], [4.225, 3.269, 3.199], [5.125, 4.413, 5.383], [4.943, 8.377, 2.498], [5.884, 2.434, 0.222], [5.294, 7.046, 5.212], [1.679, 8.552, 9.973], [5.572, 1.525, 5.37], [0.089, 4.91, 6.92], [2.496, 0.581, 5.149], [3.739, 10.019, 0.372], [4.963, 4.261, 8.416], [7.116, 6.481, 8.08], [9.374, 3.757, 4.737]], "O": [[8.135, 7.282, 4.773], [8.239, 4.048, 7.913], [10.004, 7.543, 1.242], [10.074, 8.857, 3.786], [10.674, 0.706, 3.753], [7.666, 10.043, 7.24], [4.251, 7.348, 7.773], [6.16, 10.615, 1.211], [3.517, 3.996, 0.657], [1.518, 2.617, 8.605], [8.125, 1.584, 6.432], [1.521, 2.286, 2.716], [2.944, 9.704, 7.586], [0.92, 0.257, 8.787], [8.943, 4.992, 2.325], [0.557, 1.92, 6.194], [2.082, 5.219, 9.05], [9.277, 7.79, 7.478], [7.617, 7.977, 2.323], [9.002, 0.101, 1.769], [5.892, 5.679, 2.829], [9.471, 2.567, 2.213], [0.219, 6.275, 4.126], [5.591, 9.511, 8.893], [2.77, 5.499, 6.488], [8.335, 3.186, 10.61], [6.373, 5.166, 0.308], [4.184, 0.258, 2.925], [1.078, 10.47, 1.377], [5.24, 9.701, 5.303], [3.197, 2.766, 6.648], [1.684, 3.845, 4.591], [7.213, 8.041, 10.519], [1.164, 7.222, 7.714], [3.932, 1.562, 8.729], [9.616, 1.772, 8.507], [2.665, 8.352, 4.571], [3.436, 5.87, 3.497], [6.517, 1.874, 8.424], [9.392, 9.091, 9.485], [9.968, 5.563, 9.901], [4.465, 7.21, 10.58], [1.045, 5.041, 1.36], [0.228, 9.604, 6.32], [7.677, 0.394, 9.981]], "Sc": [[3.861, 8.485, 6.133], [9.088, 8.814, 5.749], [1.195, 9.662, 4.544], [8.714, 9.043, 0.692], [5.122, 2.562, 7.118]], "Si": [[4.75, 9.969, 1.795], [8.635, 3.599, 3.241], [1.543, 5.67, 7.55], [0.363, 1.707, 9.343], [4.982, 5.713, 4.214], [2.114, 9.415, 0.774]]}}, "run_times": ["melt and quench on the learned potential PET-MAD-S 1.6 (with VASP's single points, to correct its pressure), 6 runs (99 to 104 atoms): 7,263 to 8,139 s each on 4 vCPUs (AMD EPYC).", "r²SCAN+rVV10 relaxation in VASP, 6 runs (99 to 104 atoms): 390 to 2,271 s each on 16 vCPUs (AMD EPYC, Intel Xeon).", "r²SCAN response to a field in VASP, 4 runs (99 to 101 atoms): 1,252 to 2,472 s each on 16 vCPUs (AMD EPYC, Intel Xeon).", "r²SCAN+rVV10 force constants in VASP, 4 runs (99 to 101 atoms): 479 to 1,151 s each on 16 vCPUs (AMD EPYC).", "r²SCAN+rVV10 elastic constants in VASP, 6 runs (99 to 104 atoms): 941 to 1,396 s each on 16 vCPUs (AMD EPYC, Intel Xeon).", "HSE06 levels in VASP, 4 runs (99 to 101 atoms): 167 to 349 s each on 16 vCPUs (AMD EPYC).", "r²SCAN optical spectrum in VASP, 4 runs (99 to 101 atoms): 553 to 925 s each on 16 vCPUs (AMD EPYC, Intel Xeon)."]}